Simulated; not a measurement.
{"formula": "LaY2Ag", "space_group": "P4mm", "property": "Bader charges", "method": {"name": "r²SCAN, with Bader's analysis of the density", "program": "our DFT code", "known_error": "In our tests on over 100 crystals, our DFT code's and VASP's mean charges of an element differed by 0.01 e in the median, and by about 0.3 e at most, in perchlorates, where our DFT code's match a calculation with all the electrons."}, "notes": ["Sites are numbered by element in the order of the structure's list, and are given only where an element's atoms differ by 0.05 e or more.", "A Bader charge is not an oxidation state: in a salt it's usually smaller, and in an alloy it also counts how the atoms share the space.", "Our own script averages the atoms' charges, and gives any maximum of the density on a bond between two like atoms of a non-metal or metalloid to those atoms.", "Electrons between the atoms, as in an electride, count as an atom's unless the density has a maximum there.", "The remaining notes are on the crystal's structure and ground state.", "r²SCAN can give a metal moments that are too large, or that the real one lacks, and can choose the wrong order."], "caution": "The crystal's structure or ground state is in some doubt; see the notes after the results.", "structure": {"cell": {"a": 3.726, "c": 8.681}, "sites": [["La", "1a", 0, 0, 0], ["Y", "1a", 0, 0, 0.4303], ["Y", "1b", 0.5, 0.5, 0.7059], ["Ag", "1b", 0.5, 0.5, 0.2419]], "relaxed_in": "r²SCAN", "starting_structure": "a calculated one from the Alexandria database"}, "values": {"mean_charges_e": {"La": 0.51, "Y": 0.6, "Ag": -1.56}, "charges_of_unlike_sites_e": {"Y1": 0.9, "Y2": 0.3}, "mean_basin_volumes_Å3": {"La": 32.3, "Y": 27.1, "Ag": 32.5}, "electrons_outside_the_atoms_per_formula_unit": 0.15}, "ground_state": {"method": "r²SCAN", "program": "our DFT code", "energy_above_hull_meV_per_atom": 42, "magnetic_order": "antiferromagnetic"}, "notes_on_the_results": {"notes": ["The density has maxima away from the nuclei, whose 0.15 electrons per formula unit belong to no atom.", "The remaining notes are on the crystal's structure and ground state.", "Against the structure on which the magnetic orders were first compared, the lowest one's relaxation strains the crystal by up to 3.4% and shifts atoms by up to 0.07 Å."]}, "run_times": {"this_property": ["Our DFT code, r²SCAN single point with Bader charges (8 atoms, 900 k-points, spin-polarised): 62 s on 16 vCPUs (Intel Xeon)."]}}